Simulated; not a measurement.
{"series": "Core levels after adsorption of the compounds M(NMe2)4 on β-Si₃N₄(0001) with 6.0 NH₂ and 6.0 NH per nm²", "what_changes": "the central atom M", "about": "These values are gathered from the members' own records, and the series may have further members that aren't given here. A pair of members is compared in the methods that have both. The methods disagree on it if two put it in opposite orders, each by more than any stated margin, and it's otherwise too close to tell if one is within that margin. Signs are counted likewise. A percentage is null where the mean size is within the margin. Agreement between methods doesn't show that they're right.", "quantities": [{"quantity": "shift of the named atom's line from the free molecule's, in eV", "methods_and_checks": ["Plane-wave PAW DFT in VASP 6.6.1, as the difference of total energies with and without a core hole, corrected on a surface for the hole's periodic images. Each functional takes the same structure, which r²SCAN+rVV10 in our DFT code relaxed, mostly from a learned potential's proposal. Each element's binding energies are tied to one measured line, so the functionals' agreement on their size shows little, and it's their changes between members that test them. The runs have a frozen core, and on our test molecules r²SCAN's 2p shifts of Al, Si, P and S were on average 6 to 7% larger than all-electron PySCF's, by up to 0.6 eV, and some metals' were off by as large a share or more. A small shift whose initial- and final-state parts nearly cancel can be off by a larger one. A member with unlike atoms of an element gives the sort that its note names. Unless the quantity names an element, that atom can be of another element from one member to the next, as the one that binds comes first. Outside metals each face has its own zero, its vacuum level, so a change of binding energy between faces includes that of their potentials, and spectra wouldn't show it as it stands. Members can differ in their site and coverage, and their own records have the known errors."], "members": [{"member": "Ti(NMe2)4", "note": "2p3/2 of Ti in Ti(NMe2)4 (which has no bond to the surface), bonded to 4 N; counted from free Ti(NMe2)4's Ti bonded to 4 N; its sort is unchecked against measurements", "r²SCAN": -0.58, "HSE06": -0.57, "PBEsol": -0.61}, {"member": "Zr(NMe2)4", "note": "3d5/2 of Zr in Zr(NMe2)4 (which has no bond to the surface), bonded to 4 N; counted from free Zr(NMe2)4's Zr bonded to 4 N; its sort is unchecked against measurements", "r²SCAN": -0.6, "HSE06": -0.6, "PBEsol": -0.62}, {"member": "Sn(NMe2)4", "note": "3d5/2 of Sn in Sn(NMe2)4 (which has no bond to the surface), bonded to 4 N; counted from free Sn(NMe2)4's Sn bonded to 4 N; its sort is unchecked against measurements", "r²SCAN": -0.39, "HSE06": -0.39, "PBEsol": -0.42}, {"member": "Hf(NMe2)4", "note": "4f7/2 of Hf in Hf(NMe2)4 (which has no bond to the surface), bonded to 4 N; counted from free Hf(NMe2)4's Hf bonded to 4 N; its sort is unchecked against measurements", "r²SCAN": -0.59, "HSE06": -0.59, "PBEsol": -0.62}], "agreement": {"margin": 0.1, "all methods": {"on_each_member's_sign": {"agree": 4, "disagree": 0}, "on_each_pair's_order": {"agree": 3, "disagree": 0, "too_close_to_tell": 3}}, "HSE06 against r²SCAN": {"on_each_member's_sign": {"agree": 4, "disagree": 0}, "on_each_pair's_order": {"agree": 3, "disagree": 0, "too_close_to_tell": 3}, "mean_difference": 0.0025, "mean_absolute_difference_as_percent_of_the_mean_size": 0.5, "mean_absolute_difference_in_changes_between_members_as_percent_of_their_mean_size": 4.7}, "PBEsol against r²SCAN": {"on_each_member's_sign": {"agree": 4, "disagree": 0}, "on_each_pair's_order": {"agree": 3, "disagree": 0, "too_close_to_tell": 3}, "mean_difference": -0.0275, "mean_absolute_difference_as_percent_of_the_mean_size": 5.1, "mean_absolute_difference_in_changes_between_members_as_percent_of_their_mean_size": 4.7}}}, {"quantity": "N 1s binding energy from the clean face's vacuum level, in eV", "methods_and_checks": ["Plane-wave PAW DFT in VASP 6.6.1, as the difference of total energies with and without a core hole, corrected on a surface for the hole's periodic images. Each functional takes the same structure, which r²SCAN+rVV10 in our DFT code relaxed, mostly from a learned potential's proposal. Each element's binding energies are tied to one measured line, so the functionals' agreement on their size shows little, and it's their changes between members that test them. The runs have a frozen core, and on our test molecules r²SCAN's 2p shifts of Al, Si, P and S were on average 6 to 7% larger than all-electron PySCF's, by up to 0.6 eV, and some metals' were off by as large a share or more. A small shift whose initial- and final-state parts nearly cancel can be off by a larger one. A member with unlike atoms of an element gives the sort that its note names. Unless the quantity names an element, that atom can be of another element from one member to the next, as the one that binds comes first. Outside metals each face has its own zero, its vacuum level, so a change of binding energy between faces includes that of their potentials, and spectra wouldn't show it as it stands. Members can differ in their site and coverage, and their own records have the known errors."], "members": [{"member": "Ti(NMe2)4", "note": "1s of N in Ti(NMe2)4 (which has no bond to the surface), bonded to 2 C and Ti; its sort is unchecked against measurements", "r²SCAN": 402.18, "HSE06": 402.25, "PBEsol": 402.32}, {"member": "Zr(NMe2)4", "note": "1s of N in Zr(NMe2)4 (which has no bond to the surface), bonded to 2 C and Zr; its sort is unchecked against measurements", "r²SCAN": 402.15, "HSE06": 402.2, "PBEsol": 402.3}, {"member": "Sn(NMe2)4", "note": "1s of N in Sn(NMe2)4 (which has no bond to the surface), bonded to 2 C and Sn; its sort is unchecked against measurements", "r²SCAN": 402.93, "HSE06": 402.97, "PBEsol": 403.08}, {"member": "Hf(NMe2)4", "note": "1s of N in Hf(NMe2)4 (which has no bond to the surface), bonded to 2 C and Hf; its sort is unchecked against measurements", "r²SCAN": 402.26, "HSE06": 402.31, "PBEsol": 402.41}], "agreement": {"margin": 0.1, "all methods": {"on_each_member's_sign": {"agree": 4, "disagree": 0}, "on_each_pair's_order": {"agree": 4, "disagree": 0, "too_close_to_tell": 2}}, "HSE06 against r²SCAN": {"on_each_member's_sign": {"agree": 4, "disagree": 0}, "on_each_pair's_order": {"agree": 4, "disagree": 0, "too_close_to_tell": 2}, "mean_difference": 0.0525, "mean_absolute_difference_as_percent_of_the_mean_size": 0.0, "mean_absolute_difference_in_changes_between_members_as_percent_of_their_mean_size": 3.7}, "PBEsol against r²SCAN": {"on_each_member's_sign": {"agree": 4, "disagree": 0}, "on_each_pair's_order": {"agree": 4, "disagree": 0, "too_close_to_tell": 2}, "mean_difference": 0.148, "mean_absolute_difference_as_percent_of_the_mean_size": 0.0, "mean_absolute_difference_in_changes_between_members_as_percent_of_their_mean_size": 1.2}}}, {"quantity": "C 1s binding energy from the clean face's vacuum level, in eV", "methods_and_checks": ["Plane-wave PAW DFT in VASP 6.6.1, as the difference of total energies with and without a core hole, corrected on a surface for the hole's periodic images. Each functional takes the same structure, which r²SCAN+rVV10 in our DFT code relaxed, mostly from a learned potential's proposal. Each element's binding energies are tied to one measured line, so the functionals' agreement on their size shows little, and it's their changes between members that test them. The runs have a frozen core, and on our test molecules r²SCAN's 2p shifts of Al, Si, P and S were on average 6 to 7% larger than all-electron PySCF's, by up to 0.6 eV, and some metals' were off by as large a share or more. A small shift whose initial- and final-state parts nearly cancel can be off by a larger one. A member with unlike atoms of an element gives the sort that its note names. Unless the quantity names an element, that atom can be of another element from one member to the next, as the one that binds comes first. Outside metals each face has its own zero, its vacuum level, so a change of binding energy between faces includes that of their potentials, and spectra wouldn't show it as it stands. Members can differ in their site and coverage, and their own records have the known errors."], "members": [{"member": "Ti(NMe2)4", "note": "1s of C in Ti(NMe2)4 (which has no bond to the surface), bonded to 3 H and N; its sort is unchecked against measurements", "r²SCAN": 289.91, "HSE06": 289.94, "PBEsol": 289.84}, {"member": "Zr(NMe2)4", "note": "1s of C in Zr(NMe2)4 (which has no bond to the surface), bonded to 3 H and N; its sort is unchecked against measurements", "r²SCAN": 289.89, "HSE06": 289.92, "PBEsol": 289.83}, {"member": "Sn(NMe2)4", "note": "1s of C in Sn(NMe2)4 (which has no bond to the surface), bonded to 3 H and N; its sort is unchecked against measurements", "r²SCAN": 290.47, "HSE06": 290.49, "PBEsol": 290.42}, {"member": "Hf(NMe2)4", "note": "1s of C in Hf(NMe2)4 (which has no bond to the surface), bonded to 3 H and N; its sort is unchecked against measurements", "r²SCAN": 290.29, "HSE06": 290.32, "PBEsol": 290.24}], "agreement": {"margin": 0.1, "all methods": {"on_each_member's_sign": {"agree": 4, "disagree": 0}, "on_each_pair's_order": {"agree": 5, "disagree": 0, "too_close_to_tell": 1}}, "HSE06 against r²SCAN": {"on_each_member's_sign": {"agree": 4, "disagree": 0}, "on_each_pair's_order": {"agree": 5, "disagree": 0, "too_close_to_tell": 1}, "mean_difference": 0.0275, "mean_absolute_difference_as_percent_of_the_mean_size": 0.0, "mean_absolute_difference_in_changes_between_members_as_percent_of_their_mean_size": 1.4}, "PBEsol against r²SCAN": {"on_each_member's_sign": {"agree": 4, "disagree": 0}, "on_each_pair's_order": {"agree": 5, "disagree": 0, "too_close_to_tell": 1}, "mean_difference": -0.0575, "mean_absolute_difference_as_percent_of_the_mean_size": 0.0, "mean_absolute_difference_in_changes_between_members_as_percent_of_their_mean_size": 3.3}}}]}